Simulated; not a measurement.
{"series": "CH3CH(CH3)OH* → CH3CH(CH3)O* + H* on Rh(111)", "what_changes": "the layer that covers the face", "about": "These values are gathered from the members' own records, and the series may have further members that aren't given here. A pair of members is compared in the methods that have both. The methods disagree on it if two put it in opposite orders, each by more than any stated margin, and it's otherwise too close to tell if one is within that margin. Signs are counted likewise. A percentage is null where the mean size is within the margin. Agreement between methods doesn't show that they're right.", "quantities": [{"quantity": "the top above the free molecule, in eV", "methods_and_checks": ["Plane-wave PAW DFT. rev-vdW-DF2 made the structures and vibrations, from starts that learned potentials proposed, and r²SCAN+rVV10, optB88-vdW and RPBE are single points on those structures. optB88-vdW is close kin to rev-vdW-DF2, so their agreement shows little. RPBE has no dispersion, so it binds large fragments too weakly, to the slab and to each other. A star marks what is adsorbed. Energies are electronic, with no zero-point energy unless they say so. PET-MAD ran with D3 dispersion. A covered cell keeps its whole layer, and no barrier to getting through that is counted. Against 15 barriers of small molecules on Ru, Rh, Ir and NiAl, derived from measurements (three are those of functionals that match molecular beams, one of them RPBE), the mean absolute error was 0.41 eV (46% of the mean size) in rev-vdW-DF2, 0.50 (55%) in r²SCAN+rVV10, 0.35 (39%) in optB88-vdW and 0.16 (18%) in RPBE. On average rev-vdW-DF2 put the 7 from the gas 0.56 eV (77%) too low, the 5 splittings on the surface 0.29 eV (31%) too low and the 3 recombinations 0.28 eV (22%) too high. In rev-vdW-DF2, 29 differences between them of over 0.2 eV (0.87 on average) were 58% off, and 86% had the right sign. So rev-vdW-DF2 missed our pass mark (0.2 eV and 25%, with differences under 50% off and 85% right in sign). RPBE met it. Trends between faces are barely tested. No measured case had a halogen, a precursor or a large ligand, or was on Mo or a silicide. That check is of clean faces. Among spectators only two values were checked, water's binding among O on Ru and CO's barrier to burning among O on Rh (with 0.44 of a layer, against the measured 0.5), and the mean absolute error was 0.18 eV (20% of the mean size) in rev-vdW-DF2, 0.33 (37%) in r²SCAN+rVV10, 0.18 (21%) in optB88-vdW and 0.27 (30%) in RPBE. These are too few for a pass."], "members": [{"member": "none", "rev-vdW-DF2": -0.03, "r²SCAN+rVV10": -0.2, "optB88-vdW": -0.06, "RPBE": 1.02}, {"member": "hfac*, 2 in the cell, or 1.3 a nm² (hfac is hexafluoroacetylacetonate, C5HO2F6)", "note": "Its own record lists doubts.", "rev-vdW-DF2": -0.19, "r²SCAN+rVV10": -0.35, "optB88-vdW": -0.26, "RPBE": 1.05}, {"member": "(Cp)*, 3 in the cell, or 1.9 a nm² (Cp is cyclopentadienyl, C5H5)", "note": "Its own record lists doubts.", "rev-vdW-DF2": -0.11, "r²SCAN+rVV10": -0.27, "optB88-vdW": -0.18, "RPBE": 1.17}, {"member": "(EtCp)*, 3 in the cell, or 1.9 a nm² (EtCp is ethylcyclopentadienyl, C7H9)", "note": "Its own record lists doubts.", "rev-vdW-DF2": -0.06, "r²SCAN+rVV10": -0.15, "optB88-vdW": -0.16, "RPBE": 0.88}, {"member": "(MeCp)*, 3 in the cell, or 1.9 a nm² (MeCp is methylcyclopentadienyl, C6H7)", "note": "Its own record lists doubts.", "rev-vdW-DF2": -0.09, "r²SCAN+rVV10": -0.22, "optB88-vdW": -0.2, "RPBE": 1.08}, {"member": "acac*, 3 in the cell, or 1.9 a nm² (acac is acetylacetonate, C5H7O2)", "note": "Its own record lists doubts.", "rev-vdW-DF2": 0.02, "r²SCAN+rVV10": -0.15, "optB88-vdW": -0.08, "RPBE": 1.5}, {"member": "Me-amd*, 4 in the cell, or 2.5 a nm² (Me-amd is N,N'-dimethylacetamidinate, C4H9N2)", "note": "Its own record lists doubts.", "rev-vdW-DF2": -0.13, "r²SCAN+rVV10": -0.32, "optB88-vdW": -0.26, "RPBE": 1.63}, {"member": "CH2CHCH2*, 3 in the cell, or 3.0 a nm²", "note": "Its own record lists doubts.", "rev-vdW-DF2": 0.03, "r²SCAN+rVV10": -0.15, "optB88-vdW": -0.02, "RPBE": 1.58}, {"member": "PF3*, 3 in the cell, or 3.0 a nm²", "note": "Its own record lists doubts.", "rev-vdW-DF2": -0.12, "r²SCAN+rVV10": -0.27, "optB88-vdW": -0.21, "RPBE": 1.13}, {"member": "Cl*, 6 in the cell, or 6.0 a nm²", "note": "Its own record lists doubts.", "rev-vdW-DF2": 0.27, "r²SCAN+rVV10": 0.14, "optB88-vdW": 0.18, "RPBE": 1.48}, {"member": "CO*, 10 in the cell, or 9.9 a nm²", "rev-vdW-DF2": 0.69, "r²SCAN+rVV10": 0.42, "optB88-vdW": 0.55, "RPBE": 2.51}, {"member": "F*, 10 in the cell, or 9.9 a nm²", "note": "Its own record lists doubts.", "rev-vdW-DF2": 0.15, "r²SCAN+rVV10": 0.02, "optB88-vdW": 0.08, "RPBE": 1.43}], "agreement": {"margin": 0.05, "all methods but RPBE": {"on_each_member's_sign": {"agree": 8, "disagree": 0, "too_close_to_tell": 4}, "on_each_pair's_order": {"agree": 48, "disagree": 0, "too_close_to_tell": 18}}, "all methods": {"on_each_member's_sign": {"agree": 2, "disagree": 9, "too_close_to_tell": 1}, "on_each_pair's_order": {"agree": 32, "disagree": 17, "too_close_to_tell": 17}}, "r²SCAN+rVV10 against rev-vdW-DF2": {"on_each_member's_sign": {"agree": 8, "disagree": 0, "too_close_to_tell": 4}, "on_each_pair's_order": {"agree": 50, "disagree": 0, "too_close_to_tell": 16}, "mean_difference": -0.161, "mean_absolute_difference_as_percent_of_the_mean_size": 102.1, "mean_absolute_difference_in_changes_between_members_as_percent_of_their_mean_size": 19.3}, "optB88-vdW against rev-vdW-DF2": {"on_each_member's_sign": {"agree": 9, "disagree": 0, "too_close_to_tell": 3}, "on_each_pair's_order": {"agree": 51, "disagree": 0, "too_close_to_tell": 15}, "mean_difference": -0.0875, "mean_absolute_difference_as_percent_of_the_mean_size": 55.6, "mean_absolute_difference_in_changes_between_members_as_percent_of_their_mean_size": 15.1}, "RPBE against rev-vdW-DF2": {"on_each_member's_sign": {"agree": 3, "disagree": 6, "too_close_to_tell": 3}, "on_each_pair's_order": {"agree": 37, "disagree": 13, "too_close_to_tell": 16}, "mean_difference": 1.34, "mean_absolute_difference_as_percent_of_the_mean_size": 848.1, "mean_absolute_difference_in_changes_between_members_as_percent_of_their_mean_size": 124.6}}}]}